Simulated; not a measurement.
{"material": "amorphous Al₀.₇Mg₀.₃O₀.₉₈N₀.₂₅ on GaN", "family": "amorphous insulators on GaN and silicon carbide", "design": {"channel": "GaN", "host": "Al", "guest": "Mg", "share": 0.3, "nitrogen": 0.2}, "what": "one cell of amorphous Al₀.₇Mg₀.₃O₀.₉₈N₀.₂₅", "formula": "Al40Mg17N14O56", "method": "Quenched from the melt with the learned potential PET-MAD, which also gave the vibrations, and relaxed with its cell in r²SCAN (our DFT code). The gap with vibrations is from one snapshot, so its difference from the gap at rest is noisy. A gap is at Γ. It passes over one filled level for every 20 anions, and up to as many empty ones that are spread over fewer than ten atoms. The optical permittivity is from r²SCAN in VASP.", "check_against_measurements": {"summary": "Barriers for holes were compared with 18 photoemission values from three groups, mostly of simple oxides on GaN. A change of insulator within one group's values was 0.63 eV off, against 1.03 eV for predicting no change, but among the metal oxides alone it was hardly better than predicting no change. Barriers for electrons failed the same check (1.6 eV off, no better than no change), and oxynitrides, the interface's own dipole and the other properties are unchecked.", "properties": {"barrier for holes": {"bar": "missed, with an error in a change of 0.63 eV, where 0.5 was allowed and predicting no change gives 1.03", "least_change_taken_as_resolved": "0.65 eV"}}, "failed": {"barrier for electrons": "an error in a change of 1.63 eV, against a bar of 0.50 and 1.60 for predicting no change"}}, "known_limit": "Against 12 measured cases on GaN and SiC, ten of this method's conduction edges were within about 0.8 eV, as often high as low. MgO's was about 3 eV too low, and that of an oxide of Al and Ti 1.5 eV too high. So a change in the barrier for electrons between insulators was no better than predicting none.", "caveats": ["By our own rule, a cell is partly crystallised if its cations' strongest Bragg peak is over half a perfect crystal's. Glassy ones have 0.15 to 0.4 of it, and some lie between.", "The hybrid's gaps of these glasses can miss those of real films by about 2 eV either way. Silica's is 9.9 eV against a measured 8.9 (Afanas'ev and Stesmans, 2000), and MgO's barriers on GaN are 2.3 eV for holes and 0.1 for electrons, against a measured 1.2 and 2.8 (Supardan and colleagues, 2019)."], "quench_ps": 13.8, "partly_crystallised": false, "gap_ev": {"r2scan": 3.259, "hse06": 4.124, "dielectric_dependent_pbe0": 5.59, "dielectric_dependent_pbe0_with_vibrations": 5.549}, "cations": {"Al": {"anions_around": 4.225, "median_bond_angstrom": 1.818}, "Mg": {"anions_around": 4.412, "median_bond_angstrom": 2.056}}, "largest_force_left_ev_angstrom": 0.034, "structure_from_learned_potential": {"lattice_angstrom": [[11.397, 0.0, 0.0], [0.0, 11.397, 0.0], [0.0, 0.0, 11.397]], "sites_fractional": [["Mg", 0.3799, 0.5235, 0.312], ["O", 0.2862, 0.5127, 0.1706], ["N", 0.836, 0.4739, 0.031], ["O", 0.4359, 0.2513, 0.6618], ["O", 0.6387, 0.6416, 0.6157], ["O", 0.4118, 0.7191, 0.1047], ["O", 0.9533, 0.3502, 0.6245], ["Al", 0.8232, 0.3928, 0.5564], ["N", 0.2868, 0.7776, 0.6169], ["Mg", 0.5265, 0.1961, 0.1011], ["O", 0.5384, 0.5463, 0.248], ["N", 0.308, 0.0533, 0.5927], ["N", 0.0885, 0.6224, 0.0345], ["O", 0.3217, 0.3183, 0.9967], ["Al", 0.945, 0.0565, 0.333], ["O", 0.4217, 0.9307, 0.2713], ["Al", 0.1275, 0.7953, 0.648], ["Al", 0.2974, 0.3635, 0.1455], ["Mg", 0.4992, 0.7612, 0.9585], ["Mg", 0.305, 0.7896, 0.2421], ["O", 0.1738, 0.2324, 0.5563], ["Al", 0.8889, 0.8486, 0.504], ["Al", 0.7502, 0.3368, 0.0108], ["Al", 0.3156, 0.1593, 0.9791], ["Al", 0.164, 0.5489, 0.7445], ["Mg", 0.71, 0.9679, 0.7064], ["Al", 0.4195, 0.5479, 0.7737], ["Mg", 0.7937, 0.8127, 0.2764], ["O", 0.0221, 0.5162, 0.8218], ["Al", 0.6059, 0.4055, 0.2318], ["Al", 0.0248, 0.664, 0.892], ["Al", 0.4951, 0.0096, 0.8691], ["Mg", 0.0251, 0.5822, 0.4735], ["O", 0.8564, 0.2861, 0.4513], ["Mg", 0.4856, 0.0986, 0.5835], ["Mg", 0.3399, 0.898, 0.4922], ["Al", 0.9096, 0.8098, 0.0513], ["O", 0.6475, 0.0064, 0.448], ["O", 0.1572, 0.3172, 0.1901], ["O", 0.7196, 0.568, 0.8215], ["Al", 0.2826, 0.2161, 0.6804], ["O", 0.7462, 0.4532, 0.2907], ["Al", 0.245, 0.3871, 0.8785], ["N", 0.8354, 0.198, 0.0414], ["Mg", 0.4935, 0.3999, 0.5956], ["O", 0.4981, 0.1701, 0.4257], ["Al", 0.0799, 0.8393, 0.3846], ["N", 0.2105, 0.3739, 0.7188], ["O", 0.8754, 0.7153, 0.9318], ["N", 0.9716, 0.1666, 0.8044], ["Al", 0.5546, 0.6731, 0.1643], ["Al", 0.0105, 0.2658, 0.5057], ["O", 0.5076, 0.8588, 0.5721], ["Al", 0.0971, 0.9861, 0.0946], ["Al", 0.2103, 0.3944, 0.5488], ["N", 0.7501, 0.7712, 0.4464], ["O", 0.6818, 0.3975, 0.6157], ["N", 0.72, 0.295, 0.8512], ["Mg", 0.2697, 0.6112, 0.0335], ["Al", 0.3102, 0.6414, 0.537], ["O", 0.5684, 0.0588, 0.7385], ["O", 0.0324, 0.8822, 0.0072], ["Al", 0.621, 0.8606, 0.4672], ["Al", 0.8121, 0.0764, 0.1392], ["O", 0.0181, 0.5437, 0.2813], ["O", 0.1015, 0.3272, 0.9335], ["O", 0.6486, 0.2711, 0.3054], ["Mg", 0.5444, 0.2387, 0.8016], ["Al", 0.6465, 0.6876, 0.7563], ["Al", 0.3124, 0.0389, 0.2368], ["Mg", 0.0095, 0.463, 0.9905], ["O", 0.1774, 0.554, 0.5741], ["O", 0.1373, 0.7484, 0.2737], ["O", 0.1145, 0.935, 0.7178], ["O", 0.1097, 0.7017, 0.7693], ["Al", 0.0538, 0.6606, 0.184], ["O", 0.0364, 0.1279, 0.434], ["O", 0.8583, 0.537, 0.5106], ["Al", 0.7668, 0.6001, 0.9667], ["O", 0.522, 0.4332, 0.7849], ["Al", 0.1953, 0.0915, 0.4721], ["O", 0.6178, 0.0658, 0.1931], ["O", 0.7977, 0.92, 0.0784], ["Al", 0.8034, 0.301, 0.3086], ["O", 0.8534, 0.9359, 0.6248], ["O", 0.1444, 0.1182, 0.0255], ["O", 0.9835, 0.0609, 0.1786], ["Mg", 0.9588, 0.0033, 0.7412], ["O", 0.4231, 0.3316, 0.2392], ["Al", 0.2562, 0.9962, 0.7347], ["O", 0.4068, 0.5505, 0.6185], ["N", 0.2879, 0.5448, 0.8646], ["Al", 0.6299, 0.1219, 0.3458], ["O", 0.3821, 0.9165, 0.8037], ["O", 0.1935, 0.9412, 0.4129], ["Al", 0.8289, 0.1716, 0.8792], ["Mg", 0.0188, 0.3453, 0.7715], ["O", 0.6822, 0.8249, 0.8115], ["N", 0.5559, 0.9258, 0.9959], ["O", 0.9386, 0.3269, 0.2338], ["O", 0.0887, 0.3912, 0.4371], ["O", 0.2768, 0.1468, 0.346], ["O", 0.7847, 0.0213, 0.8559], ["O", 0.3449, 0.386, 0.4563], ["O", 0.4697, 0.1505, 0.9299], ["Al", 0.1039, 0.1697, 0.885], ["Al", 0.4203, 0.8069, 0.6954], ["O", 0.6149, 0.3456, 0.0878], ["Al", 0.7429, 0.632, 0.5122], ["Al", 0.3854, 0.257, 0.3718], ["O", 0.4884, 0.6955, 0.7937], ["Al", 0.0668, 0.3962, 0.2845], ["O", 0.8977, 0.7131, 0.1744], ["N", 0.25, 0.136, 0.824], ["N", 0.0294, 0.7613, 0.5225], ["Mg", 0.8617, 0.5235, 0.1984], ["O", 0.8076, 0.1238, 0.2941], ["O", 0.617, 0.8038, 0.2301], ["Mg", 0.0186, 0.2248, 0.1154], ["N", 0.9327, 0.9043, 0.3573], ["Al", 0.6774, 0.4256, 0.7706], ["Al", 0.5436, 0.9302, 0.1653], ["O", 0.6376, 0.664, 0.0304], ["O", 0.3451, 0.6732, 0.3908], ["Al", 0.7083, 0.9155, 0.9421], ["O", 0.217, 0.9397, 0.1715], ["O", 0.3679, 0.1236, 0.122]]}, "structure_after_r2scan": {"lattice_angstrom": [[11.087, 0.073, 0.084], [0.073, 11.606, -0.263], [0.084, -0.263, 11.627]], "sites_fractional": [["Mg", 0.3764, 0.5356, 0.2935], ["O", 0.2825, 0.4998, 0.1606], ["N", 0.8278, 0.4753, 0.0387], ["O", 0.4375, 0.2464, 0.6749], ["O", 0.6439, 0.6443, 0.6165], ["O", 0.4023, 0.7217, 0.0998], ["O", 0.9542, 0.3489, 0.6223], ["Al", 0.8232, 0.3962, 0.5572], ["N", 0.2894, 0.7702, 0.6233], ["Mg", 0.5448, 0.1901, 0.0968], ["O", 0.5382, 0.5529, 0.2298], ["N", 0.3052, 0.0532, 0.5949], ["N", 0.0842, 0.6247, 0.0371], ["O", 0.3212, 0.3238, 0.9907], ["Al", 0.9461, 0.0524, 0.3295], ["O", 0.4273, 0.9499, 0.2358], ["Al", 0.1258, 0.7896, 0.6531], ["Al", 0.3035, 0.3493, 0.1474], ["Mg", 0.4923, 0.7628, 0.9565], ["Mg", 0.2983, 0.8253, 0.2112], ["O", 0.1693, 0.23, 0.5585], ["Al", 0.8921, 0.8481, 0.4995], ["Al", 0.7436, 0.3389, 0.0129], ["Al", 0.316, 0.1696, 0.9759], ["Al", 0.1593, 0.5437, 0.7467], ["Mg", 0.7105, 0.9575, 0.7116], ["Al", 0.4196, 0.55, 0.7818], ["Mg", 0.7907, 0.8167, 0.2806], ["O", 0.017, 0.5148, 0.8274], ["Al", 0.591, 0.4047, 0.231], ["Al", 0.0245, 0.6622, 0.8961], ["Al", 0.4991, 0.0062, 0.8672], ["Mg", 0.0304, 0.5834, 0.475], ["O", 0.8528, 0.2893, 0.4489], ["Mg", 0.4861, 0.1009, 0.5889], ["Mg", 0.3332, 0.8904, 0.5074], ["Al", 0.9147, 0.8057, 0.0592], ["O", 0.6423, 0.9863, 0.4107], ["O", 0.1566, 0.3106, 0.193], ["O", 0.7262, 0.5624, 0.8206], ["Al", 0.2784, 0.2163, 0.6833], ["O", 0.7302, 0.4497, 0.3047], ["Al", 0.242, 0.391, 0.8794], ["N", 0.8258, 0.1974, 0.0435], ["Mg", 0.4888, 0.3928, 0.6085], ["O", 0.5178, 0.1763, 0.4374], ["Al", 0.0884, 0.8385, 0.3834], ["N", 0.2063, 0.3712, 0.723], ["O", 0.8721, 0.7132, 0.94], ["N", 0.9683, 0.1683, 0.8015], ["Al", 0.5515, 0.6745, 0.1523], ["Al", 0.0109, 0.2648, 0.4997], ["O", 0.513, 0.8617, 0.5781], ["Al", 0.0921, 0.9952, 0.0864], ["Al", 0.2068, 0.3883, 0.5569], ["N", 0.7533, 0.7655, 0.4436], ["O", 0.6816, 0.3954, 0.6233], ["N", 0.719, 0.2939, 0.8551], ["Mg", 0.2684, 0.6037, 0.0371], ["Al", 0.3129, 0.6294, 0.5472], ["O", 0.5707, 0.0563, 0.7395], ["O", 0.0383, 0.8778, 0.0109], ["Al", 0.6245, 0.8585, 0.4707], ["Al", 0.8049, 0.0772, 0.1387], ["O", 0.0207, 0.5456, 0.2835], ["O", 0.0955, 0.33, 0.9338], ["O", 0.6418, 0.2619, 0.2818], ["Mg", 0.5434, 0.2361, 0.8104], ["Al", 0.655, 0.6807, 0.758], ["Al", 0.3193, 0.0626, 0.2272], ["Mg", 0.0053, 0.4676, 0.9927], ["O", 0.1735, 0.5465, 0.5832], ["O", 0.1464, 0.7546, 0.263], ["O", 0.1145, 0.9309, 0.7216], ["O", 0.0986, 0.6971, 0.7676], ["Al", 0.0533, 0.6592, 0.1877], ["O", 0.0409, 0.1285, 0.4245], ["O", 0.8614, 0.5353, 0.5118], ["Al", 0.7645, 0.5971, 0.9674], ["O", 0.5202, 0.4339, 0.794], ["Al", 0.2015, 0.0916, 0.4699], ["O", 0.6335, 0.0618, 0.1793], ["O", 0.801, 0.9201, 0.0735], ["Al", 0.7948, 0.3017, 0.3109], ["O", 0.8508, 0.9397, 0.6173], ["O", 0.1383, 0.1229, 0.0197], ["O", 0.9768, 0.0638, 0.1758], ["Mg", 0.9568, 0.007, 0.7354], ["O", 0.4234, 0.3523, 0.2638], ["Al", 0.2559, 0.9995, 0.7355], ["O", 0.4078, 0.5469, 0.6319], ["N", 0.2818, 0.5459, 0.8665], ["Al", 0.637, 0.1175, 0.3386], ["O", 0.3827, 0.9185, 0.8007], ["O", 0.2044, 0.94, 0.409], ["Al", 0.8256, 0.1689, 0.8825], ["Mg", 0.011, 0.3438, 0.7714], ["O", 0.696, 0.8183, 0.806], ["N", 0.5606, 0.922, 0.9865], ["O", 0.9306, 0.3363, 0.2351], ["O", 0.0916, 0.388, 0.4352], ["O", 0.2922, 0.1507, 0.3538], ["O", 0.7889, 0.0171, 0.8558], ["O", 0.3515, 0.3702, 0.4871], ["O", 0.4736, 0.1432, 0.9363], ["Al", 0.0999, 0.1757, 0.8844], ["Al", 0.4255, 0.8028, 0.6979], ["O", 0.602, 0.3483, 0.0855], ["Al", 0.7439, 0.6311, 0.5075], ["Al", 0.3995, 0.2622, 0.3857], ["O", 0.491, 0.6965, 0.7953], ["Al", 0.067, 0.3973, 0.2862], ["O", 0.8976, 0.7172, 0.18], ["N", 0.2509, 0.1395, 0.824], ["N", 0.0367, 0.7628, 0.5179], ["Mg", 0.8527, 0.5135, 0.2092], ["O", 0.8064, 0.124, 0.2991], ["O", 0.6202, 0.8014, 0.2135], ["Mg", 0.0106, 0.2284, 0.1165], ["N", 0.9373, 0.9044, 0.3583], ["Al", 0.6783, 0.4206, 0.7761], ["Al", 0.5596, 0.9279, 0.1506], ["O", 0.627, 0.662, 0.0165], ["O", 0.3431, 0.6534, 0.406], ["Al", 0.7201, 0.9073, 0.9366], ["O", 0.2148, 0.9683, 0.1673], ["O", 0.3622, 0.1671, 0.1282]]}, "run_times": ["r²SCAN and HSE06 on the channel's crystal in our DFT code (4 atoms): 11 s on 16 vCPUs (Intel Xeon).", "melt, quench and vibrations of the glass with PET-MAD, 6 runs (127 atoms): 2,707 to 2,852 s each on 4 vCPUs (AMD EPYC).", "r²SCAN relaxation of the glass in our DFT code, 6 runs (127 atoms): 159 to 229 s each on 16 vCPUs (AMD EPYC, Intel Xeon).", "levels of the glass in our DFT code, once with HSE06 and twice with dielectric-dependent PBE0, 6 runs (127 atoms): 179 to 374 s each on 16 vCPUs (AMD EPYC).", "melt and quench of the insulator on the channel with PET-MAD, 10 runs (310 atoms): 842 to 1,916 s each on 16 vCPUs (AMD EPYC, Intel Xeon).", "r²SCAN relaxation of the stack in our DFT code, 10 runs (400 atoms): 292 to 769 s each on 16 vCPUs (AMD EPYC, Intel Xeon)."]}